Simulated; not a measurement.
{"formula": "Sc4AsS3", "space_group": "I4/mmm", "property": "surface energy and work function", "of": {"face": "(1 0 1)", "terminations": ["ScS, with ScS at 1.18 Å and ScAs at 2.36 Å beneath it as cut", "ScS, with ScAs at 1.18 Å beneath it as cut"]}, "method": {"name": "r²SCAN on a slab", "program": "dft", "known_error": "In our r²SCAN tests, work functions were 0.2 eV too low on average and up to 0.7 (37 faces of 16 crystals), and five elements' mean surface energies within 21% of measurement; compounds' are untested."}, "notes": ["The surface stress is rough: in our test on one face of a metal, it went from 0.8 to 1.9 N/m with the mesh and the thickness.", "The cut breaks 16.0 Sc–S (2.63 to 2.64 Å) and 3.2 Sc–As (2.64 Å) bonds per nm², for the two new faces together.", "The slab's two sides differ, so its energy and stress are their means, and any pair of numbers is in the order of the terminations.", "The slab is bare and stoichiometric. A learned potential (PET-OMat) chose its cut and starting positions, from which r²SCAN relaxed it, with its middle held. A reconstruction may have been missed, and no other thickness was tried."], "values": {"mean_surface_energy_J_per_m2": 0.98, "work_function_eV": [2.57, 2.9], "mean_tensile_surface_stress_averaged_over_directions_N_per_m": 1.1, "outer_atoms_move_out_from_slab_middle_A": [{"Sc": -0.22, "S": 0.1}, {"S": 0.01, "Sc": -0.29}]}, "structure": {"cell": {"a": 5.285, "c": 10.554}, "sites": [["Sc", "4c", 0, 0.5, 0], ["Sc", "4e", 0, 0, 0.2508], ["As", "2a", 0, 0, 0], ["S", "2b", 0, 0, 0.5], ["S", "4d", 0, 0.5, 0.25]], "relaxed_in": "r²SCAN", "starting_structure": "a calculated one from the Alexandria database", "slab": {"atoms": 24, "thickness_A": 14.2, "surface_cell": {"a": 5.28, "b": 6.47, "gamma": 114.1}}}, "ground_state": {"method": "r²SCAN", "program": "dft", "energy_above_hull_meV_per_atom": 9, "magnetic_order": "none"}, "notes_on_the_results": {"notes": ["Another cut of this face gives 0.98 J/m²."]}, "run_times": {"this_property": ["The learned potential PET-OMat, first guess at the structure, which DFT may not use (8 atoms): 11 s on 4 vCPUs (AMD EPYC).", "The learned potential PET-OMat, screening and relaxations of candidate slabs, 3 runs (at most 112 atoms): from 26 s (1 face) to 2.0 min (13 faces) on 16 vCPUs (AMD EPYC), summing to 3.1 min.", "r²SCAN relaxation in a fixed cell, 4 runs (cell with vacuum): from 17 s (24 atoms, 49 k-points, 4 steps) to 42 s (48 atoms, 28 k-points, 5 steps) on 16 vCPUs, summing to 2.0 min.", "r²SCAN single point, 6 runs: from 22 s (24 atoms, 121 k-points, cell with vacuum) to 68 s (48 atoms, 55 k-points, cell with vacuum) on 16 vCPUs (AMD EPYC), summing to 3.8 min.", "r²SCAN single point, 2 runs (8 atoms): 37 s (1,573 k-points) and 46 s (1,694 k-points) on 4 vCPUs (AMD EPYC).", "Together these used 2.5 vCPU-hours.", "These runs were for 4 cuts of its faces together."]}}